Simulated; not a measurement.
{"formula": "PrFe4As12", "space_group": "Im-3", "property": "Bader charges", "method": {"name": "r²SCAN, with Bader's analysis of the density", "program": "our DFT code", "known_error": "In our tests on ten compounds of lanthanides with 4f in the core, our DFT code's charge on the lanthanide was 0.03 to 0.08 e higher than VASP's, and no other element's differed by more."}, "notes": ["A Bader charge is not an oxidation state: in a salt it's usually smaller, and in an alloy it also counts how the atoms share the space.", "Our own script averages the atoms' charges, and gives any maximum of the density on a bond between two like atoms of a non-metal or metalloid to those atoms.", "Electrons between the atoms, as in an electride, count as an atom's unless the density has a maximum there.", "The remaining notes are on the crystal's structure and ground state.", "Pr is calculated as trivalent, with its 4f electrons held in the core, so their moment and levels are left out. Its PAW file is pslibrary's, regenerated with an added f projector that was set by agreement with VASP."], "caution": "The crystal's structure or ground state is in some doubt; see the notes after the results.", "structure": {"cell": {"a": 8.305}, "sites": [["Pr", "2a", 0, 0, 0], ["Fe", "8c", 0.25, 0.25, 0.25], ["As", "24g", 0, 0.155, 0.344]], "relaxed_in": "r²SCAN", "starting_structure": "a calculated one from the Materials Project"}, "values": {"mean_charges_e": {"Pr": 1.66, "Fe": 0.25, "As": -0.22}, "mean_basin_volumes_Å3": {"Pr": 18.7, "Fe": 11.2, "As": 18.6}}, "ground_state": {"method": "r²SCAN", "program": "our DFT code", "energy_above_hull_meV_per_atom": 0, "magnetic_order_without_4f_moments": "ferromagnetic", "kind_of_order_is_decided_in_this_method": false}, "notes_on_the_results": {"notes": ["The remaining notes are on the crystal's structure and ground state.", "The magnetic order is undecided, since the lowest states are too close to rank with confidence. DFT often gives a metal weak moments, outside its 4f shells, that the real one lacks, so this one's may not be real. In the real crystal, ordered 4f spins can induce such weak moments, and set their order."]}, "run_times": {"this_property": ["Our DFT code, r²SCAN single point with Bader charges (17 atoms, 432 k-points, spin-polarised): 53 s on 16 vCPUs (AMD EPYC)."]}}